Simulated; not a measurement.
{"formula": "Ca2AgN", "space_group": "R3m", "property": "relaxed structure and formation energy", "method": {"name": "r²SCAN", "program": "dft", "known_error": "On compounds other than oxides and halides in our tests, it missed measured formation enthalpies by 0.06 eV per atom and volumes by 1.6% on average. Its competing phases and elements may have used any of our builds. Put on one zero, their energies agreed within 0.13 meV per atom in nine of ten, but about one magnetic run in fifty ended in another state."}, "notes": ["A learned potential took the relaxation's first steps, and DFT finished it. No distortion of lower symmetry was looked for, except any that an order of spins or orbitals brings, so the crystal may be unstable against one.", "The hull is built from a list of measured and predicted phases of these elements, in the same method. Most of those were relaxed by a learned potential and then loosely by DFT, which in a few left the potential's cell as it was.", "In our tests the cohesive energies of 22 transition metals missed by 0.4 eV per atom on average, and a compound carries its elements' errors in proportion.", "The states at the Fermi level are averaged over about 0.1 eV.", "A label such as Ca1 counts that element's sites, in the structure's order.", "The formation energy is relative to fcc Ca, fcc Ag and N₂ molecules."], "caution": "Some of these results are doubtful; see the notes after them.", "structure": {"cell": {"a": 3.597, "c": 21.993}, "sites": [["Ca", "3a", 0, 0, 0], ["Ca", "3a", 0, 0, 0.2203], ["Ag", "3a", 0, 0, 0.4437], ["N", "3a", 0, 0, 0.6092]], "relaxed_in": "r²SCAN", "before_relaxation": {"source": "a calculated one from the Alexandria database", "space_group": "R3m", "cell": {"a": 3.619, "c": 22.349}, "sites": [["Ca", "3a", 0, 0, 0], ["Ca", "3a", 0, 0, 0.2211], ["Ag", "3a", 0, 0, 0.444], ["N", "3a", 0, 0, 0.6097]]}}, "values": {"formation_energy_eV_per_atom": -0.654, "energy_above_hull_meV_per_atom": 53, "cohesive_energy_eV_per_atom": 3.61, "band_gap_eV": 0.0, "states_at_fermi_level_per_eV_per_atom": 0.09, "unenhanced_sommerfeld_coefficient_mJ_per_K2_per_mol_of_atoms": 0.21, "density_g_per_cm3": 4.09, "volume_Å3_per_atom": 20.53, "magnetic_order": "none", "dimensions_of_bonding": 3, "is_polar": true, "nearest_neighbours_Å": {"Ca–N": 2.41, "Ca–Ag": 3.19}, "neighbours": {"Ca1": "3 N at 2.43 Å and 3 Ag at 3.19 Å", "Ca2": "3 N at 2.41 Å and 3 Ag at 3.19 Å", "Ag": "6 Ca at 3.19 Å and 6 Ag at 3.60 Å", "N": "6 Ca (3 at 2.41 and 3 at 2.43 Å) [NCa₆ octahedron, angles 84 to 97°]"}, "shortest_distances_of_other_pairs_Å": {"Ca–Ca": 3.24}, "lowest_mixture_of_other_formulas": [{"formula": "Ca6Ag16N", "space_group": "Im-3m", "share_of_atoms": 0.359, "formation_energy_eV_per_atom": -0.31, "structure_is_from": "the Materials Project"}, {"formula": "Ca2N", "space_group": "R-3m", "share_of_atoms": 0.328, "formation_energy_eV_per_atom": -0.897, "structure_is_from": "the Materials Project"}, {"formula": "Ca3N2", "space_group": "Ia-3", "share_of_atoms": 0.312, "formation_energy_eV_per_atom": -0.953, "structure_is_from": "the Materials Project"}], "energy_above_that_mixture_meV_per_atom": 50}, "notes_on_the_results": {"notes": ["Through its 3 N, each Ca shares edges with 3 Ca, and corners with 9 Ca (Ca–N–Ca 95 to 179°). That count leaves out Ag.", "The crystal lies 53 meV per atom above another structure of this formula, one built by analogy with a form of Ca₂AuN, in space group Cmcm. That structure has a formation energy of −0.707 eV per atom and 20.2 Å³ per atom, and is listed with 8 atoms in its primitive cell. On its own mesh of k-points, that structure's gap is zero in r²SCAN.", "No moments survive from a start with parallel spins.", "It has no gap, as the valence and conduction bands overlap, by at least 0.40 eV.", "Its bands, in r²SCAN, touch or overlap only slightly, and that functional can close a real gap."]}, "run_times": {"relaxation_and_ground_state": ["The learned potential PET-MAD, first guess at the structure, which DFT may not use (4 atoms): 14 s on 4 vCPUs (Intel Xeon).", "r²SCAN single point, 3 runs (4 atoms): from 8 s (400 k-points, light settings) to 12 s (400 k-points, spin-polarised, light settings) on 4 vCPUs (Intel Xeon), summing to 31 s.", "r²SCAN relaxation (4 atoms, 512 k-points, 7 steps): 21 s on 4 vCPUs (Intel Xeon).", "r²SCAN relaxation (4 atoms, 2,700 k-points, 6 steps): 19 s on 16 vCPUs (Intel Xeon).", "r²SCAN single point with band energies, 2 runs (4 atoms, 578 k-points): 10 s (bands at 11 k-points) and 25 s (bands at 267 k-points) on 4 vCPUs (Intel Xeon).", "r²SCAN single point with band energies (4 atoms, 578 k-points, bands at 1,031 k-points): 7 s on 16 vCPUs (AMD EPYC).", "Together these used 14 vCPU-minutes."]}}